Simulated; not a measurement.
{"material": "amorphous Sb₂₃As₇Ge₇Te₆₃", "nominal_atomic_percent": {"As": 7.0, "Ge": 7.0, "Sb": 23.0, "Te": 63.0}, "how_its_cells_were_made": "A learned potential (a NEP) cooled 6 melts of about 100 atoms (starting temperature 1200 K) at 0.7 to 2.1 K/ps, under 0.3 GPa, and another, PET-MAD, annealed them. VASP, in r²SCAN+rVV10 without spin, then relaxed each glass's atoms and volume at 0 K. The melts were cooled under a load, which was chosen to bring six trial glasses near their measured densities. So fast a quench leaves more disorder than a real glass has, and the composition may really crystallise or unmix.", "cell": "Number 1 of 6. One cell's values scatter about the glass's.", "atoms_in_the_cell": {"As": 7, "Ge": 7, "Sb": 23, "Te": 63}, "structure": {"method": "A learned potential's quench, last relaxed in r²SCAN+rVV10 by our DFT code.", "cubic_cell_side_angstrom": 15.001, "positions_angstrom": {"As": [[13.14, 4.41, 4.25], [11.37, 6.25, 6.23], [12.12, 3.88, 6.45], [2.58, 14.26, 9.52], [8.0, 0.44, 14.37], [5.13, 7.96, 12.32], [1.47, 14.15, 4.84]], "Ge": [[10.08, 2.5, 5.81], [9.22, 5.78, 7.39], [14.83, 7.01, 11.06], [1.02, 10.22, 3.91], [1.03, 2.62, 2.83], [2.69, 0.8, 3.38], [10.45, 3.51, 14.16]], "Sb": [[6.97, 5.0, 13.56], [13.5, 0.47, 8.5], [8.05, 7.48, 10.51], [0.01, 3.25, 13.78], [13.41, 12.46, 5.31], [3.16, 11.28, 11.43], [13.3, 2.16, 2.74], [3.22, 7.55, 8.61], [5.9, 11.84, 0.47], [2.7, 6.22, 5.15], [6.73, 1.8, 1.38], [5.45, 1.78, 11.44], [11.1, 9.89, 2.73], [9.16, 13.88, 4.19], [14.89, 14.56, 12.17], [7.76, 12.04, 10.17], [7.15, 8.43, 2.21], [9.85, 9.89, 7.42], [8.97, 1.42, 9.36], [14.46, 10.38, 12.91], [13.54, 7.31, 14.96], [14.24, 9.28, 7.52], [3.14, 0.33, 14.3]], "Te": [[6.92, 6.63, 4.32], [1.99, 1.74, 11.95], [10.2, 10.05, 14.73], [3.6, 5.89, 11.54], [6.06, 5.07, 10.41], [5.18, 10.47, 2.85], [2.51, 1.23, 7.76], [1.31, 3.59, 5.25], [10.52, 0.88, 0.01], [0.96, 6.69, 13.5], [4.14, 8.93, 6.18], [0.76, 12.59, 2.75], [7.88, 3.76, 6.44], [13.22, 3.87, 11.58], [7.79, 11.91, 7.39], [12.78, 4.13, 0.59], [9.58, 14.13, 10.91], [13.76, 10.14, 0.66], [8.36, 4.17, 0.96], [4.34, 14.37, 2.0], [9.85, 1.57, 3.37], [14.25, 0.62, 14.71], [0.21, 13.17, 8.99], [10.5, 7.17, 1.65], [14.15, 0.39, 5.3], [7.48, 9.94, 14.01], [8.29, 13.3, 1.37], [4.25, 2.28, 4.98], [0.69, 6.73, 7.33], [5.11, 6.84, 0.68], [8.11, 2.43, 12.38], [13.58, 9.19, 4.62], [0.37, 2.53, 8.93], [4.64, 13.28, 5.54], [12.58, 12.37, 12.0], [9.84, 10.05, 10.36], [6.24, 0.99, 8.87], [10.63, 5.17, 3.6], [11.72, 12.96, 3.1], [2.45, 8.64, 2.32], [12.16, 7.67, 8.57], [5.37, 9.42, 10.15], [10.21, 0.21, 7.04], [5.25, 14.19, 12.72], [12.05, 12.03, 7.72], [10.88, 12.78, 14.25], [9.77, 5.3, 9.89], [4.33, 5.23, 7.25], [0.4, 6.59, 2.43], [12.62, 8.15, 12.2], [1.13, 9.49, 10.25], [2.19, 10.88, 6.19], [1.55, 12.59, 13.57], [2.08, 4.51, 1.3], [3.65, 9.66, 13.71], [12.22, 1.33, 11.09], [4.36, 12.73, 8.31], [9.21, 6.6, 13.16], [6.4, 0.4, 5.25], [8.8, 10.16, 4.29], [4.93, 5.14, 2.94], [7.64, 7.83, 7.5], [4.59, 2.8, 14.73]]}}, "density": {"method": "The volume that VASP's r²SCAN+rVV10 gave after the learned potential's quench.", "known_error": "It was about 4% under the measured density in 32 chalcogenide glasses and films.", "g_per_cm3": 5.84}, "thermal_conductivity": {"method": "Calculated by the harmonic theory of Allen and Feldman, in r²SCAN+rVV10 without spin, by our plane-wave PAW DFT code. That relaxed the cell's atoms again at its volume, to 0.003 eV/Å, and found its force constants by perturbation theory, at 300 eV and Γ. They were interpolated to 4×4×4 wavevectors, with the long-ranged forces of the Born charges. A mode's diffusivity sums its couplings to the others by the heat flux, and we gave that sum's delta function a Gaussian's standard deviation of 0.28 meV, which is four spacings of the lower half of the modes. The modes have Bose–Einstein statistics, and the structure is frozen at every temperature. Anharmonicity, the long free paths of sound waves, any electrons' heat and a film's interfaces are left out.", "known_error": "It usually reads low, and it failed its check on changes. For about 35 chalcogenide glasses and films at room temperature, it gave a median of about 0.75 of the measured value, and 0.6 to 1.15 for eight in ten. Most bulk selenides read about 0.7, as did Ge₂Sb₂Te₅, the best-measured film, while one laboratory's films and two Te-rich glasses mostly read high. It followed the changes among bulk Ge–Ga–Se glasses, but among like tellurides it did worse than assuming none. Other temperatures are unchecked, and many such glasses soften or crystallise below 600 K.", "at_300_k_w_per_m_k": 0.166, "along_x_y_and_z_at_300_k_w_per_m_k": [0.16, 0.178, 0.16], "by_temperature_w_per_m_k": {"100 K": 0.155, "150 K": 0.162, "200 K": 0.164, "250 K": 0.166, "300 K": 0.166, "400 K": 0.167, "500 K": 0.167, "600 K": 0.167}}, "dielectric_response": {"method": "Perturbation theory in r²SCAN+rVV10 by our DFT code, on one shifted k-point, with the ions' part from the harmonic modes at Γ. One soft mode can dominate that part in a cell.", "known_error": "These weren't checked against measurements, and defect levels in a quenched cell's gap can inflate them. In 99 chalcogenide cells the electronic constant was a median 6% above that of a method in VASP, and the static one 9%. In this cell, the program warned that the k-points may be too few for this response.", "electronic_dielectric_constant": 22.0, "static_dielectric_constant": 59.0, "mean_born_charges_e": {"As": 0.91, "Ge": 2.08, "Sb": 4.21, "Te": -1.87}}, "notes_on_the_results": {"remarks": ["2 of the 6 melts showed Bragg peaks at first, and ended amorphous only when cooled again, faster."]}, "run_times": ["r²SCAN+rVV10 relaxation, perturbation theory with a field and Allen–Feldman sums in our DFT code (100 atoms): 3,345 s on 16 vCPUs (AMD EPYC)."]}